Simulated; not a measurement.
{"property": "binding of a point defect to a dislocation", "host": "GaAs", "host_structure": "zinc-blende", "dislocation": "30° Shockley partial", "burgers_vector": "1/6⟨112⟩, 2.31 Å long", "line": "⟨110⟩", "glide_plane": "{111}", "core": "As core", "form": "glide set, with its core atoms paired along the line", "defect": "C in place of Ga", "series": ["Substitutes for Ga, and its vacancy, at the 30° Shockley partial (As core) in GaAs, by defect", "C in place of Ga at the dislocations of GaAs, by dislocation"], "definition": "The defect's energy in the perfect crystal less that at its best place found at the core, each over the same cell without it, so that a positive value means attraction. The defect is defined by the atoms added and removed, and may take any shape. The main value has the Fermi level at the middle of each method's own gap, and on each side the charge that HSE06 makes stable there, among those found. The cores' own bands keep their filling. The guest has left its site and is bonded to Ga, as when it changes places with a neighbour, both at the core and in the perfect crystal. No start had the guest and that neighbour far apart, which may be lower still.", "cell": "A periodic cell of 576 atoms, 16.0 Å long along the line, has two straight dislocations of opposite sign, joined by a ribbon of intrinsic stacking fault. Each lies 19 Å from the nearest other, and the cell was strained to cancel its mean stress, except along the line. The two cores are chemically unlike, and can carry opposite charges, which shifts each one's electrostatic potential. One dislocation takes the defect.", "method": "Plane-wave PAW DFT in our DFT code, at 0 K, with no vibrations or spin–orbit coupling. Every run has a cutoff of 330 eV (the middle of its fade, and below the program's default for many elements), with our DFT code's larger frozen core for As, and Gaussian smearing of 0.01 eV. r²SCAN relaxed the structures, at its own lattice. The values in HSE06 and a dielectric-dependent r²SCAN hybrid (8.6% exact exchange, which is 1/ε∞ in r²SCAN) are single points on those. Each supercell's energy follows our DFT code's search for lower electronic states, magnetic ones included. The reference is a perfect supercell of 576 atoms with the same length along the line. Forces are under 0.02 eV/Å, at the k-point (¼, ¼, ¼). Charged cells have Kumagai and Oba's correction, with r²SCAN's static permittivity (a mean of 13.7), and the two cells are aligned by the potential at the atoms farthest from the cores. A charge counts only where our own test finds its carriers bound to the defect, and not spread through the cell or along a core. A carrier that only a hybrid's own relaxation would trap is missed.", "search": "At the core the learned potential PET-MAD made 67 relaxations, from unlike sites and from random leaps. At each charge of the main search another learned potential relaxed 47 starts. DFT relaxed 53 structures: the lowest of those and some sites picked for their strain or bonding, and at other charges its own lowest and some with a bond opened, and some in which the guest had changed places with a neighbour, on selected bonds only. The perfect crystal was searched likewise, with 17 in DFT, some from such a change of places.", "known_errors": "This kind of calculation missed its small check against measurements. In Si, r²SCAN binds neutral O 44% and neutral B 90% more strongly than measured, and neutral Au 53% more weakly, though measurements average over sites. A weaker check of sites, mostly against images of nitride alloys, passed with 9 of 10: in eight cases in GaN, AlN and diamond (four from one experiment) r²SCAN puts the solute on the observed side of the core, as its size alone would, and in GaN it picks the dislocation that gathers more Al, but not the one that gathers more Mg. Binding energies in other hosts, and the charge levels, are unchecked. In 15 repeats, a cell with 1.8 times the atoms changed r²SCAN's binding by 0.025 eV (3%) on average, and by up to 0.08 eV (20%) for a charged dopant in GaAs. In 5, a longer line changed it by 0.016 eV (1%) on average. In 29 random cases, two searches from different seeds, one twice as wide and neither with exchanges of atoms, gave main values within 0.05 eV in 25. For a vacancy and an interstitial in SiC they differed by 0.6 and 0.7 eV (19 and 66%). In 6 cases the energy at some charge differed by over 0.1 eV, so the other charges and the levels are less sure. On 67 bindings in 14 semiconductors, r²SCAN in VASP differed by 0.024 eV (2%) on average, and at most by 0.18 eV (43%), for Cu in InP. That leaves out five in which VASP ended in another spin state, and those in which it gave no value. In 58 tests of r²SCAN, PBEsol and RPBE on small cells, these settings gave forces within 0.5% of those at 600 eV with the default cores.", "doubts": ["A charged defect's binding here includes the electrostatic potential of a charged line, which depends on the distance to the other core, and in a real crystal on its screening."], "charge": {"at_the_core": -1, "in_the_perfect_crystal": 1}, "binding_energy_eV": {"r²SCAN": 1.01, "HSE06": 0.96, "dielectric-dependent r²SCAN hybrid": 1.04}, "agreement": "All find attraction. They span 0.08 eV, or 8% of their mean size.", "by_charge": {"+1": {"r²SCAN at the core": "1 As + 3 Ga at 1.97–2.11 Å, 0.0 μB", "r²SCAN in the perfect crystal": "1 As + 3 Ga at 2.01–2.11 Å, 0.0 μB", "binding_eV": {"r²SCAN": 0.61, "HSE06": 0.65}}, "0": {"r²SCAN at the core": "1 As + 3 Ga at 1.97–2.09 Å, 1.0 μB", "r²SCAN in the perfect crystal": "1 As + 3 Ga at 2.06–2.08 Å, 1.0 μB", "binding_eV": {"r²SCAN": 0.76, "HSE06": 0.8}}, "−1": {"r²SCAN at the core": "1 As + 3 Ga at 1.99–2.10 Å, 0.0 μB", "r²SCAN in the perfect crystal": "3 Ga + 1 As at 2.04–2.06 Å, 0.0 μB", "binding_eV": {"r²SCAN": 1.3, "HSE06": 1.41}}, "−2": {"r²SCAN at the core": "1 As + 3 Ga at 1.99–2.09 Å, 1.0 μB, but not stable while the clean core is neutral, so the core itself may hold these carriers", "r²SCAN in the perfect crystal": "3 Ga + 1 As at 2.02–2.03 Å, 1.0 μB, and metastable, as freeing carriers to a band gains 0.58 eV"}, "−3": {"r²SCAN at the core": "1 As + 3 Ga at 1.99–2.10 Å, 0.0 μB, but not stable while the clean core is neutral, so the core itself may hold these carriers", "r²SCAN in the perfect crystal": "leaves electrons in a band"}}, "charge_levels": {"about": "Transitions between the charges that count, in eV above the perfect crystal's valence edge, so with no shallow, hydrogen-like ones. HSE06 has only the charges that r²SCAN makes stable, or nearly so, in or near its gap, at the core or in the crystal. The core's are given only within the window in which the clean core stays neutral, as judged by the clean array's bands and by opening a bond to trap two carriers.", "r²SCAN": {"crystal's_gap": 0.96, "in_the_perfect_crystal": {"+1/0": 0.46, "0/−1": 0.79}, "window": [0.1, 0.65], "at_the_core": {"+1/−1": 0.28}, "binding_eV_with_the_Fermi_level_at_the_window's_ends": [0.61, 1.16]}, "HSE06": {"crystal's_gap": 1.36, "in_the_perfect_crystal": {"+1/0": 0.75, "0/−1": 1.06}, "window": [0.12, 0.93], "at_the_core": {"+1/−1": 0.53}, "binding_eV_with_the_Fermi_level_at_the_window's_ends": [0.65, 1.28]}}, "by_place": {"about": "r²SCAN's binding at each unlike place that it relaxed, with the charge +1 there and in the perfect crystal. It leaves out 2 where the defect didn't hold that charge or the other dislocation changed, which may be lower. In the crystal the guest has changed places with a neighbour, so a place where it has kept its site is omitted, unless that is the best. Where the guest has left its site, x and y are its own, and the volume is that site's.", "columns": ["x from the core's middle (Å)", "y", "the clean site's volume (% over the crystal's)", "nearest atoms", "binding (eV)"], "rows": [[1.0, -4.3, -2.8, "1 As + 3 Ga at 1.97–2.11 Å", 0.61], [0.9, -4.2, 0.1, "1 As + 3 Ga at 1.96–2.10 Å", 0.46], [0.9, -4.2, 0.6, "1 As + 3 Ga at 1.99–2.11 Å", 0.43]]}, "structures_in_r²SCAN": {"about": "Of the main states. Atoms are given in Å from the guest, with z along the line, and at the core y normal to {111}. The crystal's nearest neighbours are 2.45 Å apart. A Löwdin charge depends on its basis, and suits only a comparison of the two places.", "clean_core": {"period_ang": 8.02, "in_8.02_ang_of_line": {"rings_of_3_4_5_or_7_atoms": {"5": 3}, "atoms_without_their_four_usual_neighbours": {"As bonded to 1 As and 3 Ga": 2}}, "shortest_and_longest_bonds_ang": {"Ga–As": [2.4, 2.56], "As–As": [2.53, 2.53]}, "least_and_greatest_bond_angle_deg": [91, 124]}, "at_the_core": {"ang_from_the_core's_middle": 3.3, "side": "the extra half-plane's (compressed)", "clean_site's_Voronoi_volume_percent_over_the_crystal's": 8.4, "clean_site's_neighbours": {"As": 4}, "electron's_potential_energy_at_the_clean_site_over_the_far_atoms'_eV": -0.31, "nearest_atoms": "1 As + 3 Ga at 1.99–2.10 Å", "ang_off_its_site": 2.71, "host_atoms_that_moved_over_0.3_bonds": 1, "Lowdin_charge_e": -0.72, "moment_added_to_the_cell_muB": 0.0, "charge_correction_eV": 0.05, "shape": "The guest has left its site and is bonded to Ga, as when it changes places with a neighbour. The clean site is the one that it has left.", "atoms": ["C 0.00 0.00 0.00", "As -1.19 0.50 1.51", "Ga 1.90 0.69 -0.04", "Ga -0.97 0.63 -1.74", "Ga 0.00 -2.09 0.19", "As -1.47 3.06 1.58", "As 1.97 3.17 -0.23", "As 3.29 -0.04 1.93", "As 1.15 -3.23 -1.70", "As 3.33 -0.02 -1.94", "As 0.04 -0.08 -3.87", "As -2.26 -3.10 0.54", "As -0.12 -0.05 3.89", "As -3.27 -0.22 -2.17", "As 1.13 -3.24 2.15", "As -1.47 3.07 -2.34"]}, "in_the_perfect_crystal": {"nearest_atoms": "1 As + 3 Ga at 2.01–2.11 Å", "ang_off_its_site": 2.38, "host_atoms_that_moved_over_0.3_bonds": 1, "Lowdin_charge_e": -0.68, "moment_added_to_the_cell_muB": 0.0, "charge_correction_eV": 0.06, "shape": "The guest has left its site and is bonded to Ga, as when it changes places with a neighbour.", "atoms": ["C 0.00 0.00 0.00", "As 0.00 -2.01 0.00", "Ga 1.98 0.74 0.00", "Ga -0.99 0.74 -1.72", "Ga -0.99 0.74 1.72", "As 1.14 -3.11 1.98", "As -2.28 -3.11 0.00", "As 1.14 -3.11 -1.98", "As -3.39 0.10 1.97", "As -3.39 0.10 -1.97", "As 3.40 0.11 1.95", "As 3.40 0.11 -1.96", "As -0.01 0.11 3.93", "As -0.01 0.11 -3.93", "As -1.12 3.24 1.95", "As -1.12 3.24 -1.95", "As 2.25 3.24 0.00"]}}, "run_times": ["r²SCAN relaxation of the host alone in the dipole's cell, with a search for lower electronic states, in our DFT code (576 atoms): 48 s on one H200.", "a search of a defect's sites and shapes, with the learned potential PET-MAD, 2 runs (576 atoms): 280 to 312 s each on 16 vCPUs (AMD EPYC).", "r²SCAN relaxation of the defect in the dipole's cell, with a search for lower electronic states, in our DFT code, 52 runs (576 atoms): 46 to 131 s each on one H100.", "relaxations with a learned potential, and not DFT, 10 runs (576 atoms): 2 to 17 s each on one shared H100.", "r²SCAN relaxation of the defect in the dipole's cell, with a search for lower electronic states, in our DFT code (576 atoms): 58 s on one H200.", "r²SCAN relaxation of the host after the guest has left, in the dipole's cell, with a search for lower electronic states, in our DFT code, 6 runs (576 atoms): 49 to 71 s each on one H100.", "HSE06 single point of the defect in the dipole's cell, with a search for lower electronic states, in our DFT code, 4 runs (576 atoms): 97 to 108 s each on one H100.", "HSE06 single point of the host alone in the dipole's cell, with a search for lower electronic states, in our DFT code (576 atoms): 93 s on one H100.", "r²SCAN relaxation of carriers that the clean core traps, in the dipole's cell, with a search for lower electronic states, in our DFT code (576 atoms): 52 s on one H200.", "r²SCAN relaxation of carriers that the clean core traps, in the dipole's cell, with a search for lower electronic states, in our DFT code (576 atoms): 54 s on one H100.", "HSE06 single point of carriers that the clean core traps, in the dipole's cell, with a search for lower electronic states, in our DFT code (576 atoms): 89 s on one H200.", "dielectric-dependent r²SCAN hybrid single point of the defect in the dipole's cell, with a search for lower electronic states, in our DFT code (576 atoms): 126 s on one H100.", "dielectric-dependent r²SCAN hybrid single point of the host alone in the dipole's cell, with a search for lower electronic states, in our DFT code (576 atoms): 113 s on one H200.", "r²SCAN relaxation of the host alone in the perfect supercell, with a search for lower electronic states, in our DFT code (576 atoms): 41 s on one H100.", "r²SCAN relaxation of the defect in the perfect supercell, with a search for lower electronic states, in our DFT code, 7 runs (576 atoms): 44 to 136 s each on one H200.", "r²SCAN relaxation of the defect in the perfect supercell, with a search for lower electronic states, in our DFT code, 10 runs (576 atoms): 45 to 163 s each on one H100.", "HSE06 single point of the defect in the perfect supercell, with a search for lower electronic states, in our DFT code, 3 runs (576 atoms): 92 to 110 s each on one H100.", "HSE06 single point of the host alone in the perfect supercell, with a search for lower electronic states, in our DFT code (576 atoms): 87 s on one H200.", "dielectric-dependent r²SCAN hybrid single point of the defect in the perfect supercell, with a search for lower electronic states, in our DFT code (576 atoms): 124 s on one H100.", "dielectric-dependent r²SCAN hybrid single point of the host alone in the perfect supercell, with a search for lower electronic states, in our DFT code (576 atoms): 114 s on one H200."]}